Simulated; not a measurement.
{"formula": "KBaMnO4", "space_group": "Pnma", "property": "effective masses", "method": {"name": "r²SCAN+U without spin–orbit coupling or phonons, as the bare bands' conductivity masses, averaged over each edge's carriers at 300 K", "program": "The DFT code and BoltzTraP2 26.3.1"}, "notes": ["A carrier's mass is the harmonic mean over directions.", "The distance to the next band is the least at one k-point, among the states within 0.1 eV of the edge.", "A density-of-states mass is that of one band with both spins which would hold as many carriers.", "The moments are held in their order, which a real crystal may have lost at 300 K. Another order, even of nearly the same energy, can halve or double a heavy mass.", "These masses can depend strongly on the U, and with the same U two codes differed by a quarter in one of our tests. Real carriers in such a crystal may hop as small polarons, which are left out.", "Coordinates of k are in the reciprocal axes of the conventional cell.", "The remaining notes are on the crystal's structure and ground state.", "In our tests on oxides, the gap in r²SCAN with a U missed measured ones by 0.5 eV on average, and was about as often too wide as too narrow.", "r²SCAN+U can choose the wrong magnetic order, or give one to a crystal that really has none."], "caution": "Some of these results are doubtful; see the notes after them.", "values": {"electron_mass_mₑ": 3.7, "electron_masses_by_direction_mₑ": {"along b": 1.4, "along c": 15, "along a": 24}, "electron_density_of_states_mass_mₑ": 6.2, "effective_density_of_conduction_states_at_300_K_per_cm3": 3.8e+20, "conduction_bottom_at": "zone-boundary point k = (0, 0.5, 0.5)", "distance_to_the_next_conduction_band_of_its_spin_eV": 0.0, "distance_to_the_conduction_bottom_of_the_other_spin_eV": 0.78, "hole_mass_mₑ": 4.1, "hole_masses_by_direction_mₑ": {"along b": 3.0, "along a": 4.9, "along c": 5.2}, "hole_density_of_states_mass_mₑ": 2.6, "effective_density_of_valence_states_at_300_K_per_cm3": 1.1e+20, "valence_top_at": "Γ", "distance_to_the_next_valence_band_of_its_spin_eV": 0.0, "distance_to_the_valence_top_of_the_other_spin_eV": 1.26}, "structure": {"cell": {"a": 7.779, "b": 5.802, "c": 10.285}, "sites": [["K", "4c", 0.1584, 0.25, 0.0807], ["Ba", "4c", 0.4906, 0.25, 0.8072], ["Mn", "4c", 0.2327, 0.25, 0.4184], ["O", "4c", 0.0156, 0.25, 0.4189], ["O", "4c", 0.3047, 0.25, 0.5743], ["O", "8d", 0.197, 0.51, 0.8428]], "relaxed_in": "r²SCAN+U (U = 1.7 eV on Mn)", "starting_structure": "a calculated one from the Materials Project"}, "ground_state": {"method": "r²SCAN+U", "program": "dft", "energy_above_hull_meV_per_atom": 0, "magnetic_order": "ferromagnetic", "kind_of_order_is_decided_in_this_method": false}, "notes_on_the_results": {"notes": ["Two bands of one spin meet at the conduction bottom.", "The gap of these bands, 2.10 eV, is well under HSE06's, 3.50, but HSE06 can overstate the gaps of such compounds, so either may be the nearer.", "The remaining notes are on the crystal's structure and ground state.", "The magnetic order is undecided, since the lowest states are too close to rank with confidence.", "The gap depends on the order: in r²SCAN+U and on the same k-points, another state, with opposed spins and no net moment, has a gap that is 0.11 eV wider."], "on_the_method": {"known_error": "We have no test on magnets or on bands as narrow as its electrons' and holes', whose masses depend strongly on the functional and the U, and whose real carriers often hop as small polarons."}}, "run_times": {"this_property": ["r²SCAN+U single point with band energies, 5 runs (28 atoms, 96 k-points, spin-polarised): from 40 s (bands at 30 k-points) to 2.0 min (bands at 320 k-points) on 16 vCPUs (AMD EPYC), summing to 7.9 min.", "BoltzTraP2, band interpolation and Boltzmann transport (28 atoms, 20 bands, 427 irreducible k-points): 6 s on 4 vCPUs (AMD EPYC).", "Together these used 2.1 vCPU-hours."]}}